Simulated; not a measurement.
{"series": "NH2NH*, on the clean faces of conductors", "what_changes": "the face", "about": "These values are gathered from the members' own records, and the series may have further members that aren't given here. A pair of members is compared in the methods that have both. The methods disagree on it if two put it in opposite orders, each by more than any stated margin, and it's otherwise too close to tell if one is within that margin. Signs are counted likewise. A percentage is null where the mean size is within the margin. Agreement between methods doesn't show that they're right.", "quantities": [{"quantity": "the energy of 2 NH3(g) → NH2NH* + 1.5 H2(g), in eV", "methods_and_checks": ["Plane-wave PAW DFT. rev-vdW-DF2 made the structures and vibrations, from starts that learned potentials proposed, and r²SCAN+rVV10, optB88-vdW and RPBE are single points on those structures. optB88-vdW is close kin to rev-vdW-DF2, so their agreement shows little, and RPBE has no dispersion, so it binds large fragments too weakly. A star marks what is adsorbed. Each fragment is alone in its cell on a clean face, where a film that grows is crowded and rough. Energies are electronic, with no zero-point energy unless they say so. Against 9 binding energies of H, O and small molecules on Ru, Rh and Ir, derived from measurements, the mean absolute error was 0.33 eV (29% of the mean size) in rev-vdW-DF2, 0.49 (43%) in r²SCAN+rVV10, 0.33 (29%) in optB88-vdW and 0.29 (25%) in RPBE. In rev-vdW-DF2, all of them were too strong. RPBE's error is mostly that of NH₃ and two alkanes, which it binds too weakly or not at all. In rev-vdW-DF2, 7 differences between them of over 0.2 eV (0.61 on average) were 25% off, and 100% had the right sign. So rev-vdW-DF2 missed our pass mark (0.2 eV and 25%, with differences under 50% off and 85% right in sign). Trends between faces are barely tested. No measured case had a halogen, a precursor or a large ligand, or was on Mo or a compound."], "members": [{"member": "Cu(111)", "rev-vdW-DF2": 1.36, "r²SCAN+rVV10": 1.23, "optB88-vdW": 1.34, "RPBE": 2.31}, {"member": "HfN(100)", "rev-vdW-DF2": 0.11, "r²SCAN+rVV10": 0.0, "optB88-vdW": -0.06, "RPBE": 0.86}, {"member": "Ir(100)", "rev-vdW-DF2": 0.19, "r²SCAN+rVV10": 0.13, "optB88-vdW": 0.22, "RPBE": 1.23}, {"member": "Ir(111)", "rev-vdW-DF2": 0.34, "r²SCAN+rVV10": 0.27, "optB88-vdW": 0.41, "RPBE": 1.41}, {"member": "Ir(211)", "rev-vdW-DF2": 0.06, "r²SCAN+rVV10": -0.01, "optB88-vdW": 0.1, "RPBE": 1.05}, {"member": "Mo(110)", "rev-vdW-DF2": -0.38, "r²SCAN+rVV10": -0.35, "optB88-vdW": -0.4, "RPBE": 0.56}, {"member": "Mo(111)", "rev-vdW-DF2": -0.17, "r²SCAN+rVV10": -0.16, "optB88-vdW": -0.19, "RPBE": 0.72}, {"member": "Mo(321)", "rev-vdW-DF2": -0.35, "r²SCAN+rVV10": -0.35, "optB88-vdW": -0.36, "RPBE": 0.53}, {"member": "Ni(111)", "rev-vdW-DF2": 0.64, "r²SCAN+rVV10": 0.55, "optB88-vdW": 0.62, "RPBE": 1.64}, {"member": "Pt(111)", "rev-vdW-DF2": 0.79, "r²SCAN+rVV10": 0.65, "optB88-vdW": 0.85, "RPBE": 1.92}, {"member": "Rh(100)", "rev-vdW-DF2": 0.35, "r²SCAN+rVV10": 0.3, "optB88-vdW": 0.35, "RPBE": 1.4}, {"member": "Rh(111)", "rev-vdW-DF2": 0.45, "r²SCAN+rVV10": 0.42, "optB88-vdW": 0.47, "RPBE": 1.5}, {"member": "Rh(211)", "rev-vdW-DF2": 0.3, "r²SCAN+rVV10": 0.29, "optB88-vdW": 0.32, "RPBE": 1.3}, {"member": "Ru(0001)", "rev-vdW-DF2": 0.04, "r²SCAN+rVV10": 0.05, "optB88-vdW": 0.08, "RPBE": 1.09}, {"member": "Ru(10-11)", "rev-vdW-DF2": -0.15, "r²SCAN+rVV10": -0.16, "optB88-vdW": -0.11, "RPBE": 0.87}, {"member": "Ru(10-15)", "rev-vdW-DF2": -0.06, "r²SCAN+rVV10": -0.06, "optB88-vdW": -0.03, "RPBE": 0.94}, {"member": "TiN(100)", "rev-vdW-DF2": 0.95, "r²SCAN+rVV10": 0.93, "optB88-vdW": 0.82, "RPBE": 1.74}, {"member": "W(110)", "rev-vdW-DF2": -0.55, "r²SCAN+rVV10": -0.58, "optB88-vdW": -0.54, "RPBE": 0.39}, {"member": "β-Mo₂N(001)", "rev-vdW-DF2": -0.1, "r²SCAN+rVV10": -0.03, "optB88-vdW": -0.13, "RPBE": 0.99}], "agreement": {"margin": 0.05, "all methods but RPBE": {"on_each_member's_sign": {"agree": 14, "disagree": 1, "too_close_to_tell": 4}, "on_each_pair's_order": {"agree": 155, "disagree": 1, "too_close_to_tell": 15}}, "all methods": {"on_each_member's_sign": {"agree": 9, "disagree": 8, "too_close_to_tell": 2}, "on_each_pair's_order": {"agree": 155, "disagree": 4, "too_close_to_tell": 12}}, "r²SCAN+rVV10 against rev-vdW-DF2": {"on_each_member's_sign": {"agree": 15, "disagree": 0, "too_close_to_tell": 4}, "on_each_pair's_order": {"agree": 158, "disagree": 0, "too_close_to_tell": 13}, "mean_difference": -0.0368, "mean_absolute_difference_as_percent_of_the_mean_size": 12.8, "mean_absolute_difference_in_changes_between_members_as_percent_of_their_mean_size": 11.6}, "optB88-vdW against rev-vdW-DF2": {"on_each_member's_sign": {"agree": 16, "disagree": 1, "too_close_to_tell": 2}, "on_each_pair's_order": {"agree": 158, "disagree": 1, "too_close_to_tell": 12}, "mean_difference": -0.00316, "mean_absolute_difference_as_percent_of_the_mean_size": 10.6, "mean_absolute_difference_in_changes_between_members_as_percent_of_their_mean_size": 11.1}, "RPBE against rev-vdW-DF2": {"on_each_member's_sign": {"agree": 11, "disagree": 7, "too_close_to_tell": 1}, "on_each_pair's_order": {"agree": 157, "disagree": 4, "too_close_to_tell": 10}, "mean_difference": 0.981, "mean_absolute_difference_as_percent_of_the_mean_size": 253.8, "mean_absolute_difference_in_changes_between_members_as_percent_of_their_mean_size": 19.9}}}]}